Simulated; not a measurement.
{"formula": "Mg3HgO4", "space_group": "Cmmm", "property": "point defect", "of": {"defect": "interstitial Mg"}, "method": {"name": "DD-RSH-CAM supercell at one k-point, with the atoms held where r²SCAN left them after a search in PBEsol, and corrected for its size", "program": "VASP 6.6.1, with our DFT code for the band gap and the permittivities, and pydefect 0.10.1 for the correction", "known_error": "This sort of defect wasn't checked systematically, but donors' levels deeper than 0.1 eV were 0.4 eV from measured ones on average, and anion vacancies' 0.2 eV."}, "notes": ["Charges from +2 to 0 were calculated, in a supercell of 96 atoms whose images lie 10.8 Å apart. There, at one mean-value k-point, away from Γ, VASP relaxed seven defect structures with PBEsol, and then, with r²SCAN, the best at each charge that the defect held. A relaxation stops, often at its first step in the second functional, once it is predicted to gain under 4 meV more in the first or 8 meV in the second, and that gain is counted. One that runs out of steps may have up to 50 meV left. The size correction (after Kumagai and Oba) uses a static permittivity of 18 to 22 by axis.", "Only its likeliest places were calculated, so a lower one may have been missed. Only the nearest neighbours are listed, so longer bonds may be left out.", "In our tests on nine oxides of Zn, Cd or main-group metals, DD-RSH-CAM's gap was always wider than the measured one, by 0.7 eV on average. So this gap may be too wide, and levels may lie nearer one edge or both than is given.", "The remaining notes are on the crystal's structure and ground state.", "The gap in r²SCAN is typically 20 to 30% too narrow, by our tests."], "caution": "Some of these results are doubtful; see the notes after them.", "structure": {"cell": {"a": 6.297, "b": 8.805, "c": 3.1}, "sites": [["Mg", "2a", 0, 0, 0], ["Mg", "4f", 0.25, 0.25, 0.5], ["Hg", "2b", 0.5, 0, 0], ["O", "4h", 0.2184, 0, 0.5], ["O", "4i", 0, 0.2371, 0]], "relaxed_in": "r²SCAN", "starting_structure": "a guess, made by putting other elements into a known structure and scaling its cell"}, "values": {"host_band_gap_eV": 3.3, "stable_charges": [2, 0], "further_charges_may_be_stable": true, "transition_levels": [{"charges": "+2/0", "above_valence_band_eV": 2.74, "below_conduction_band_eV": 0.57}]}, "ground_state": {"method": "r²SCAN", "program": "our DFT code", "energy_above_hull_meV_per_atom": 171, "magnetic_order": "none"}, "notes_on_the_results": {"notes": ["VASP then ran DD-RSH-CAM on three of the defect's structures and on the perfect cell, with the atoms held. Those are the states that were stable in r²SCAN or might become so, and the hybrid hasn't tested any other charge. The valence-band top is the perfect cell's highest level, moved by r²SCAN's step from its k-point to the true top, and the gap of 3.3 eV is DD-RSH-CAM's by our DFT code. These values leave out spin–orbit coupling, which narrows the ground state's gap by 0.05 eV. DD-RSH-CAM's share of exact exchange falls from 100% at short range to 24% at long range, which is the inverse of the crystal's electronic permittivity, and is half way between at 0.3 Å.", "As the Fermi level rises through the gap, the defect's charge goes from +2 to 0. (+2/0) lies 2.74 eV above the valence-band top and 0.57 eV below the conduction-band bottom. It takes more than one electron at once (negative U), and there the charge +1 lies 0.53 eV higher by a hydrogen-like estimate. No negative state was found to be stable in the gap.", "Counting from the valence-band top, the study from r²SCAN's energies, in HSE06's gap of 2.1 eV, has (+2/+1) shallow, about 0.037 eV from the conduction-band bottom by a hydrogen-like model; (+1/0) shallow, under 0.01 eV from the conduction-band bottom by a hydrogen-like model.", "At a charge of +2, it has 4 O at 1.90 to 1.97 Å. At a charge of 0, it has 4 O at 1.94 Å, and 2 Mg atoms have moved 0.8 to 0.9 Å away from it.", "In DD-RSH-CAM some of the charge is in a band at a charge of +1, so that state is left out.", "No run was made at a negative charge, since the search stops where PBEsol shows no level of the defect's own for more electrons, so such a state isn't ruled out.", "A charge of +1 came out stable in r²SCAN, and here its energy is only an estimate, so the level that skips it may be false."]}, "run_times": {"this_property": ["Our DFT code, r²SCAN DFPT permittivity and Born charges with their ground state (8 atoms, 180 k-points, further k-points of its own for the field's response): 16 s on 16 vCPUs (AMD EPYC).", "Our DFT code, RPA@r²SCAN dielectric matrix at one q-point with its ground state (8 atoms, 9 k-points, 771 empty bands, 150 eV screening cutoff): 11 s on 4 vCPUs (AMD EPYC).", "Our DFT code, DD-RSH-CAM single point (8 atoms, 225 k-points): 27 s on 16 vCPUs (AMD EPYC).", "Our DFT code, DD-RSH-CAM's screened stand-in single point with band energies (8 atoms, 225 k-points, bands at 4 k-points): 66 s on 16 vCPUs (AMD EPYC).", "Our DFT code, r²SCAN single point (8 atoms, 120 k-points): 4 s on 4 vCPUs (AMD EPYC).", "Our DFT code, HSE06 single point with band energies (8 atoms, 225 k-points, bands at 4 k-points): 50 s on 16 vCPUs (AMD EPYC).", "Our DFT code, r²SCAN single point with band energies (8 atoms, 250 k-points, bands at 4 k-points): 4 s on 4 vCPUs (AMD EPYC).", "Our DFT code, r²SCAN DFPT Γ-point phonons, permittivity and Born charges with their ground state (8 atoms, 180 k-points, further k-points of its own for the field's response): 21 s on 16 vCPUs (AMD EPYC).", "pydefect, finite-size charge corrections, 8 runs: 2 to 3 s each on 4 vCPUs, summing to 19 s.", "Its runs, timed or not, include those on the perfect crystal, and the semilocal search for the defect's structures."]}}